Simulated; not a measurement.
{"formula": "SrCaMnNbO6", "space_group": "I-4m2", "property": "electric field gradients and quadrupole couplings", "method": {"name": "r²SCAN+U (U = 1.7 eV on Mn)", "program": "dft", "known_error": "In our tests on 74 crystals, none a known magnet or with a U, 83 quadrupole couplings lay typically 10% from the measured ones, but small ones can be far off, and in four salts with nearly degenerate d orbitals Fe's Mössbauer splittings were mostly 1.6 to 3 times too large."}, "notes": ["The gradients are for atoms at rest. Vzz is the tensor's principal value of largest size. A coupling is the size of eQVzz/h, for the isotope's tabulated quadrupole moment Q (Stone, IAEA, INDC(NDS)-0833, 2021). A site's number counts its element's sites in the structure's order.", "The gradients are those of the magnetic state, whose order, uneven filling of the orbitals or slight distortion can give a site a gradient or an asymmetry that the structure's symmetry forbids. Where it makes a site's atoms differ, the largest is given. An NQR line leaves out the hyperfine field of that order, which would split it.", "The remaining notes are on the crystal's structure and ground state.", "In our tests on oxides, the gap in r²SCAN with a U missed measured ones by 0.5 eV on average, and was about as often too wide as too narrow.", "r²SCAN+U can choose the wrong magnetic order, or give one to a crystal that really has none.", "With a U, an order of the d orbitals can distort a crystal far more than it really does."], "caution": "The crystal's structure or ground state is in some doubt; see the notes after the results.", "structure": {"cell": {"a": 5.473, "c": 8.236}, "sites": [["Sr", "2a", 0, 0, 0], ["Ca", "2b", 0, 0, 0.5], ["Mn", "2c", 0, 0.5, 0.25], ["Nb", "2d", 0, 0.5, 0.75], ["O", "4f", 0, 0.5, 0.512], ["O", "8h", 0.2457, 0.7457, 0.25]], "relaxed_in": "r²SCAN+U (U = 1.7 eV on Mn)", "starting_structure": "a calculated one from the Materials Project"}, "values": {"sites": {"Sr": {"Vzz_1e21_V_per_m2": 1.17, "asymmetry": 0.0, "isotope": "87Sr", "quadrupole_coupling_size_MHz": 8.6, "highest_NQR_line_MHz": 1.43}, "Ca": {"Vzz_1e21_V_per_m2": 0.45, "asymmetry": 0.0, "isotope": "43Ca", "quadrupole_coupling_size_MHz": 0.443, "highest_NQR_line_MHz": 0.095}, "Mn": {"Vzz_1e21_V_per_m2": -4.69, "asymmetry": 0.01, "isotope": "55Mn", "quadrupole_coupling_size_MHz": 37.5, "highest_NQR_line_MHz": 11.2}, "Nb": {"Vzz_1e21_V_per_m2": -5.3, "asymmetry": 0.0, "Vzz_axis": "along c (towards a neighbouring O)", "isotope": "93Nb", "quadrupole_coupling_size_MHz": 41.0, "highest_NQR_line_MHz": 6.83}, "O1": {"Vzz_1e21_V_per_m2": 1.07, "asymmetry": 0.15, "isotope": "17O", "quadrupole_coupling_size_MHz": 0.663, "highest_NQR_line_MHz": 0.198}, "O2": {"Vzz_1e21_V_per_m2": 3.45, "asymmetry": 0.34, "isotope": "17O", "quadrupole_coupling_size_MHz": 2.14, "highest_NQR_line_MHz": 0.627}}}, "ground_state": {"method": "r²SCAN+U", "program": "dft", "energy_above_hull_meV_per_atom": 60, "magnetic_order": "antiferromagnetic"}, "notes_on_the_results": {"notes": ["By Löwdin's projections, Nb's d orbitals hold 3.14 electrons, and dxy + dx²−y² − (dxz + dyz)/2 − dz² is −0.03, with z along the axis of Vzz. These counts move charge from anions to cations, so they compare only between sites with like neighbours, and to about 0.03 electron. A positive imbalance makes Vzz more positive, but uneven p orbitals, which aren't counted, often outweigh it.", "The remaining notes are on the crystal's structure and ground state.", "The crystal's relaxation began in space group F-43m with 10 atoms in the primitive cell, and didn't keep that symmetry.", "Another structure of this formula, one from the Materials Project in space group Cm, lies 41 meV per atom below the crystal.", "The electrons with a U may settle in several states, and this is the lowest that a search found in this cell."]}, "run_times": {"this_property": ["r²SCAN+U single point with electric field gradients (20 atoms, 216 k-points, spin-polarised): 42 s on 16 vCPUs (AMD EPYC).", "r²SCAN+U single point (20 atoms, 216 k-points, spin-polarised): 61 s on 16 vCPUs (AMD EPYC).", "Together these used 27 vCPU-minutes."]}}